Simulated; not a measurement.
{"material": "amorphous Al₅₆Si₁₆Y₁₆B₁₂ oxide", "family": "silicate glasses and oxynitrides", "design": {"base": "Al", "second": "B", "second_percent": 12, "third": "Si", "third_percent": 16, "fourth": "Y", "fourth_percent": 16, "nitrogen": 0}, "nominal_atomic_percent": {"Al": 21.71, "B": 4.65, "O": 61.24, "Si": 6.2, "Y": 6.2}, "method": "One cell of this glass, which learned potentials quenched from the melt and DFT then relaxed. One cell's values scatter about the glass's. Springs kept the hot anions from pairing. So fast a quench leaves more disorder than a real glass has, and the composition may really crystallise or unmix. VASP then calculated the cells in r²SCAN+rVV10 at one k-point, without spin. A cell counts as relaxed if no force is over 0.15 eV/Å. A learned potential proposes how the ions follow a strain or a field, and directions in which it slides are pinned. That can leave one cell's modulus a fifth too high. The moduli are Voigt's averages, an upper bound. Neighbours are counted within 1.32 times the cation's usual distance to its three nearest anions, and their means are over the cations. The mean bond length averages each kind of bond's median. The formation energy is from the elements' crystals and molecules, whose runs had their own cutoff and k-meshes, with no correction. The electrons' responses are plain r²SCAN's. The spectrum is of independent electrons on a finer mesh, with the empty bands raised by HSE06's shift. Tauc's line is fitted where α is 30,000 to 200,000 per cm, and no gap is given where it ends well below the cells' lowest transitions. The index is at 633 nm, from ε∞ in a finite field, with that spectrum's dispersion.", "check_against_measurements": {"summary": "Against measurements on dense films and bulk glasses of oxides and oxynitrides, this method's mean error, and its root-mean-square error in a change, were: density 1% low and 5% (45 cases); Young's modulus 18% low and 21% (29 cases); index 1% high and 3% (34 cases); dielectric constant κ 3% low and 37% (76 cases); Tauc gap 13% low and 23% (31 cases, and 1 with no value). Over amorphous materials of all sorts, they were 1% high and 2% for 50 bond lengths, and 1% high and 13% for 53 coordination numbers. No formation energy or thermal conductivity was compared.", "properties": {"density": {"bar": "met", "least_change_taken_as_resolved": "12%"}, "Young's modulus": {"bar": "missed, with an error in a change of 21% (23% among films), against a bar of 11% and 64% for predicting no change", "least_change_taken_as_resolved": "26%"}, "refractive index": {"bar": "missed, with an error in a change of 4.1% among films, against a bar of 3.5% and 19% for predicting no change", "least_change_taken_as_resolved": "7%"}, "dielectric constant κ": {"bar": "missed, with an error in a change of 37% (45% among films), against a bar of 15% and 90% for predicting no change", "least_change_taken_as_resolved": "45%"}, "Tauc gap": {"bar": "missed, with an error in a change of 23%, against a bar of 9% and 39% for predicting no change", "least_change_taken_as_resolved": "26%"}, "mean bond length": {"bar": "missed, with an error in a change of 2.7% among films, against a bar of 2% and 22% for predicting no change", "least_change_taken_as_resolved": "4%"}, "mean coordination number": {"bar": "missed, with an error in a change of 13% (15% among films), against a bar of 10% and 69% for predicting no change", "least_change_taken_as_resolved": "17%"}}}, "atoms_in_the_cell": {"Al": 21, "B": 5, "O": 60, "Si": 6, "Y": 6}, "density_g_per_cm3": 3.472, "youngs_modulus_gpa": 128.568, "mean_coordination": 4.789, "mean_bond_length_angstrom": 1.87, "formation_energy_ev_per_atom": -3.209, "static_dielectric_constant": 9.274, "refractive_index": 1.709, "tauc_gap_ev": 6.204, "bulk_modulus_gpa": 98.79, "shear_modulus_gpa": 50.101, "electronic_dielectric_constant": 2.877, "hse06_gap_between_levels_at_gamma_ev": 5.757, "failures": [], "structure_from_the_learned_potential": {"cubic_cell_side_angstrom": 10.308, "positions_angstrom": {"Al": [[1.364, 4.811, 5.559], [8.227, 10.151, 9.608], [3.703, 6.02, 6.463], [6.871, 3.048, 0.698], [1.684, 7.409, 4.238], [3.824, 3.097, 6.67], [5.928, 10.212, 1.64], [4.321, 8.939, 5.904], [4.034, 7.688, 8.954], [7.919, 0.514, 6.515], [3.093, 9.96, 3.548], [0.989, 8.736, 9.421], [6.557, 7.339, 5.772], [6.065, 4.416, 5.175], [1.678, 9.577, 6.729], [0.093, 0.257, 4.351], [5.735, 9.641, 8.046], [2.856, 9.906, 0.564], [8.181, 1.422, 3.087], [4.09, 2.17, 0.583], [9.267, 8.045, 5.304]], "B": [[8.994, 2.563, 9.42], [0.81, 6.775, 7.103], [3.227, 0.7, 8.376], [5.878, 0.59, 4.525], [5.412, 4.817, 2.247]], "O": [[5.065, 7.791, 4.544], [1.173, 8.127, 7.596], [1.831, 0.123, 8.302], [4.641, 3.713, 2.491], [5.777, 1.572, 0.909], [1.227, 4.204, 3.802], [4.556, 0.123, 4.595], [9.534, 0.338, 2.698], [1.06, 9.955, 0.629], [7.863, 7.17, 4.479], [1.76, 0.809, 3.57], [0.278, 8.699, 4.036], [6.498, 5.12, 3.572], [2.518, 2.34, 1.4], [4.738, 3.428, 9.846], [2.298, 3.293, 5.851], [3.861, 7.601, 7.2], [4.597, 6.139, 9.566], [10.211, 3.184, 9.182], [9.113, 4.998, 3.59], [3.166, 2.008, 7.826], [3.896, 0.047, 1.936], [2.774, 8.435, 9.874], [7.563, 3.895, 5.762], [9.34, 8.92, 8.868], [8.177, 7.611, 6.789], [9.253, 1.231, 9.822], [0.758, 6.573, 2.845], [2.611, 8.989, 5.314], [7.805, 3.155, 9.513], [4.788, 3.233, 5.235], [4.722, 6.136, 2.261], [4.122, 10.17, 7.518], [7.849, 6.711, 9.316], [3.639, 0.75, 9.765], [4.056, 4.584, 7.583], [8.844, 9.774, 5.434], [2.423, 4.679, 9.705], [9.128, 2.078, 4.445], [1.798, 5.743, 7.148], [5.478, 8.593, 9.387], [8.902, 1.921, 6.952], [6.36, 4.723, 1.187], [8.172, 2.532, 1.804], [5.587, 5.871, 6.055], [10.01, 6.38, 7.973], [8.121, 6.847, 1.984], [10.199, 3.931, 6.154], [7.487, 9.611, 0.778], [6.511, 1.029, 5.609], [0.366, 7.406, 0.141], [6.01, 8.855, 6.497], [7.243, 0.182, 8.176], [0.365, 6.887, 5.668], [3.015, 8.158, 3.04], [6.566, 0.561, 3.295], [5.541, 8.47, 2.047], [0.793, 0.545, 5.984], [2.748, 6.023, 4.918], [0.169, 4.258, 1.43]], "Si": [[8.895, 3.066, 5.756], [7.879, 5.979, 3.315], [3.934, 4.677, 9.257], [4.579, 7.567, 3.004], [0.249, 5.027, 2.823], [8.786, 7.42, 8.286]], "Y": [[9.833, 8.41, 1.854], [0.916, 2.231, 7.382], [0.463, 5.295, 9.824], [0.369, 1.845, 1.267], [2.995, 2.901, 3.586], [6.398, 6.96, 0.498]]}}, "structure_relaxed_by_dft": {"cubic_cell_side_angstrom": 10.297, "positions_angstrom": {"Al": [[1.37, 4.803, 5.547], [8.234, 10.145, 9.602], [3.694, 6.01, 6.458], [6.854, 3.04, 0.683], [1.679, 7.404, 4.226], [3.827, 3.076, 6.663], [5.929, 10.195, 1.641], [4.312, 8.932, 5.909], [4.03, 7.682, 8.95], [7.913, 0.517, 6.514], [3.083, 9.952, 3.563], [0.995, 8.747, 9.405], [6.545, 7.337, 5.764], [6.056, 4.411, 5.176], [1.669, 9.561, 6.72], [0.08, 0.26, 4.351], [5.734, 9.639, 8.045], [2.856, 9.895, 0.592], [8.162, 1.432, 3.082], [4.089, 2.165, 0.585], [9.255, 8.036, 5.29]], "B": [[8.981, 2.57, 9.386], [0.817, 6.764, 7.093], [3.217, 0.691, 8.379], [5.868, 0.599, 4.53], [5.412, 4.802, 2.239]], "O": [[5.059, 7.794, 4.54], [1.182, 8.114, 7.593], [1.812, 0.11, 8.304], [4.638, 3.689, 2.471], [5.774, 1.555, 0.896], [1.233, 4.19, 3.796], [4.542, 0.132, 4.607], [9.512, 0.341, 2.701], [1.062, 9.952, 0.641], [7.85, 7.154, 4.478], [1.743, 0.812, 3.564], [0.275, 8.695, 4.026], [6.486, 5.101, 3.564], [2.512, 2.335, 1.39], [4.743, 3.415, 9.829], [2.304, 3.287, 5.844], [3.858, 7.589, 7.197], [4.598, 6.132, 9.548], [10.193, 3.21, 9.147], [9.104, 4.981, 3.589], [3.161, 1.993, 7.818], [3.9, 0.056, 1.957], [2.777, 8.43, 9.879], [7.559, 3.911, 5.763], [9.34, 8.917, 8.85], [8.166, 7.605, 6.78], [9.268, 1.236, 9.793], [0.754, 6.564, 2.837], [2.603, 8.976, 5.305], [7.779, 3.135, 9.484], [4.79, 3.219, 5.225], [4.713, 6.123, 2.263], [4.11, 10.147, 7.514], [7.849, 6.707, 9.315], [3.63, 0.742, 9.766], [4.054, 4.569, 7.57], [8.834, 9.768, 5.428], [2.424, 4.674, 9.697], [9.111, 2.081, 4.442], [1.81, 5.732, 7.135], [5.474, 8.59, 9.384], [8.893, 1.926, 6.949], [6.359, 4.717, 1.176], [8.152, 2.533, 1.793], [5.573, 5.869, 6.045], [10.003, 6.368, 7.959], [8.114, 6.83, 1.981], [10.196, 3.934, 6.139], [7.506, 9.601, 0.792], [6.51, 1.038, 5.613], [0.362, 7.411, 0.137], [6.003, 8.849, 6.499], [7.245, 0.18, 8.172], [0.372, 6.887, 5.654], [3.004, 8.155, 3.03], [6.552, 0.569, 3.294], [5.536, 8.46, 2.042], [0.794, 0.547, 5.977], [2.747, 6.025, 4.903], [0.166, 4.247, 1.425]], "Si": [[8.886, 3.073, 5.753], [7.868, 5.965, 3.314], [3.938, 4.667, 9.242], [4.569, 7.558, 2.999], [0.251, 5.016, 2.82], [8.781, 7.413, 8.275]], "Y": [[9.799, 8.415, 1.841], [0.913, 2.233, 7.378], [0.463, 5.298, 9.82], [0.368, 1.843, 1.275], [2.996, 2.88, 3.575], [6.391, 6.945, 0.499]]}}, "run_times": ["melt and quench on the learned potential PET-MAD-S 1.6 (with VASP's single points, to correct its pressure), 6 runs (98 to 103 atoms): 5,995 to 6,927 s each on 4 vCPUs (AMD EPYC).", "r²SCAN+rVV10 relaxation in VASP, 6 runs (98 to 103 atoms): 223 to 673 s each on 16 vCPUs (AMD EPYC).", "r²SCAN response to a field in VASP, 4 runs (98 atoms): 747 to 1,406 s each on 16 vCPUs (AMD EPYC).", "r²SCAN+rVV10 force constants in VASP, 4 runs (98 atoms): 347 to 778 s each on 16 vCPUs (AMD EPYC, Intel Xeon).", "r²SCAN+rVV10 elastic constants in VASP, 6 runs (98 to 103 atoms): 492 to 1,066 s each on 16 vCPUs (AMD EPYC, Intel Xeon).", "HSE06 levels in VASP, 4 runs (98 atoms): 121 to 234 s each on 16 vCPUs (AMD EPYC).", "r²SCAN optical spectrum in VASP, 4 runs (98 atoms): 351 to 839 s each on 16 vCPUs (AMD EPYC, Intel Xeon)."]}